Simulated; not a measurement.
{"film": "amorphous In–Ga–Zn oxide (In:Ga:Zn = 1:2:1)", "defect": "one added H", "series": "Added H atoms in amorphous In–Ga–Zn oxide (In:Ga:Zn = 1:2:1), from site to site", "method": "Plane-wave PAW DFT in our DFT code, at the one k-point (¼, ¼, ¼) and at the film's own fixed lattice. r²SCAN found the structures, with the middle of a smooth cutoff at 330 eV in the searches and then at 540 eV. HSE06, DD-PBE0 and HISS are single points at those structures, at 510 eV. DD-PBE0 has 1/ε∞ = 0.287 of exact exchange, by the film's calculated ε∞, and HISS is a double range-separated hybrid. An even number of electrons was relaxed without spin, and then tested for a lower magnetic state in r²SCAN, but in the hybrids only at saddles with a narrow gap. \"HSE06, relaxed\" is no single point, but has each structure converged again in HSE06. At each charge DFT relaxed starting structures about the site, and for a full shell that stayed there a learned potential proposed more. The lowest form at the site was taken, which needn't be the lowest in the cell. Where hops were searched, it then settled, step by step, into any lower minimum that it reaches with its electrons kept, either over less than 0.2 eV or, if that minimum is no hop away, by a way no higher than its lowest hop. Values are for the settled form unless they say otherwise. H was searched throughout one sphere, of radius 3.5 Å about an O, so its forms lie at different places. At +1 it's a hydroxyl. At −1 it was searched as H⁻ on metal, and separately as a hydroxyl beside two electrons that metals trap within 4.2 Å of the H, and a level takes the lower of those in each method unless it says otherwise. That second search mostly began by drawing two metals together as the O between them made way. It had no learned potential, hops or settling, so how fast its form arises is unknown, and charge 0 wasn't started from it. A formation energy has the Fermi level at the conduction edge, counts O from ½O₂ and H from ½H₂ at rest, and has Kumagai and Oba's correction for a charge's images. A level (q/q′) is the Fermi level at which those charges tie. Levels are counted from the same method's conduction edge in the perfect cell, with its atoms at rest, so a negative one is in the gap and a positive one in the band. That edge is at Γ, from a 2×2×2 mesh. Electrons that spread over more than a quarter of the atoms are the band's, and give no value. Atoms' shares and charges, lengths and harmonic wavenumbers are r²SCAN's. A free energy adds the ideal gas and three modes for each atom that comes or goes, and no other change in the film's vibrations or edges. To see whether the glass itself had relaxed, each full shell's form was undone, with any missing O put back in the best of up to 25 holes. A form one hop away wasn't, and may include such a gain. It's the end of one of the lowest few hops, and others may end lower. In, Ga and Zn count as bonded to O within 2.65, 2.35 and 2.5 Å, and to H within 2.45, 2.2 and 2.25. A bond to O is broken or made if it passes that by 0.15 Å on both sides. Coordinates are in Å from the O, the vacant site, the H or the middle of two H.", "film's_making": "The film is modelled by 8 cubic, periodic and stoichiometric cells of 171 atoms, with no surface and no hydrogen of their own. A learned potential cooled each from a melt, at 10 K/ps from 1,900 to 700 K, at no pressure. r²SCAN relaxed the cells to zero pressure, though a cube keeps a shear stress of about 1 GPa, and aged them: it put a vacancy (neutral, and +2) or a proton at each O, or a hydride beside each metal atom, relaxed, undid that and relaxed again, and kept any form that was over 0.04 eV lower with no O–O or metal–metal bond. A wider search can still find lower ones. A sputtered or ALD film isn't made so, and its structure may differ.", "known_errors": "At 34 sites r²SCAN's search was repeated with twice the effort and another seed. Of their 60 forms, 49 kept their energy within 0.05 eV. Seven came out lower, by up to 0.4 eV (about 30% of r²SCAN's gap), and four higher, by up to 0.75. Forms in five compositions were relaxed again in cells eight times as large, in r²SCAN at the lower cutoff and with no new search. Some bare vacancies then gave their electrons to the band, and fell by 0.4 to 1.5 eV (30% of r²SCAN's gap or more), so the small cell can hold forms that a film wouldn't. They were all three neutral ones whose filled level lay within 0.3 eV of the conduction edge, three of 13 from there to 0.7, and seven of nine at +1 within 0.6, but none of 13 deeper forms. With electrons kept at the defect, 39 levels moved by 0.05 eV (root mean square; 4% of that gap), and 81 formation energies by 0.06, but 20 others, in which more than five atoms move over 0.5 Å, by 0.18 (15%). At the same structures, 16 r²SCAN levels differed in VASP by 0.04 eV, and 40 formation energies by 0.07 (root mean squares; 3 and 5% of the gap). From each method's conduction edge, 29 levels lay on average 0.57 eV higher in r²SCAN than in the RPA with G₀W₀'s edge, and 0.40 higher in HSE06 (19 and 14% of G₀W₀'s gap). DD-PBE0's and HISS's differed from the RPA's by 2 and 5% of it (root mean squares), though their gaps are 17% wider. Those tests were made before the hydroxyl was searched at −1. With about twice the starts its energy stayed within 0.05 eV at 17 of 24 sites, fell at six, by up to 0.3 eV (about 25% of r²SCAN's gap), and rose at one, by 0.4. A site then also starts from the whole cell's other minima, which lowered about one in eight, by a median of 0.3 eV and up to 1.2. Others may be missed by as much. In cells eight times as large, 20 forms with two electrons trapped beside one H were relaxed again too. Five of the nine whose filled level lay over r²SCAN's conduction edge or within 0.3 eV of it gave them to the band, but none of 11 deeper ones. With their electrons kept, their levels moved by 0.05 eV (root mean square; 3% of r²SCAN's gap). With the hydroxyl, 13 r²SCAN levels differed in VASP by 0.02 eV (2% of the gap), and 11 lay on average 0.57 eV over the RPA's, HSE06's 0.36 over, DD-PBE0's 0.04 under and HISS's 0.06 over (19, 12, 1 and 2% of G₀W₀'s gap). The correction for images puts its whole charge at the H, which by a model of two point charges lowers its level by about 0.02 eV.", "lab_check": "We found no measured thermodynamic level or formation energy of this defect in an amorphous film, so those and their trends with composition are unchecked. r²SCAN and HSE06 make H a shallow donor in crystalline ZnO, In₂O₃ and β-Ga₂O₃, as H or muonium is observed to be, while DD-PBE0 and HISS put its (+1/−1) level 0.3 eV under β-Ga₂O₃'s conduction edge. In dense amorphous InGaZnO₄ each method makes the lowest H⁺ stabler than the lowest H⁻ up to the conduction edge, in all eight cells, and in HSE06 no neutral atom was stable at any of 58 sites, as measured carriers and muons imply. A hydroxyl beside two trapped electrons, which was searched after that check, is stabler than the cell's lowest H⁺ at the edge in one of them in DD-PBE0 and HISS, and in none in r²SCAN or HSE06. With no bar set, H⁻'s filled level there (at the 50 or so sites where it stood out from the valence band) was on average 27% shallower in HSE06 than a measured state that grows with H but may be OH's, and 3 to 6% deeper in HISS and DD-PBE0. Five of hydrogen's harmonic wavenumbers in crystalline ZnO and In₂O₃ were 5.3% from measured ones in r²SCAN (root mean square, with the stretches' anharmonicity taken out), which just misses our bar of 5%. HSE06's gap of amorphous InGaZnO₄ is 21% under measured ones, and DD-PBE0's and HISS's are 8 to 9% over.", "cell": {"atoms": "In18 Ga36 Zn18 O99", "side_Å": 13.03, "film's_density_g/cm³": 5.66}, "site": "cell 5, site 157, an O that was chosen at random, apart from its cell's others", "cell's_gap_eV": {"r²SCAN": 1.58, "HSE06": 2.73, "DD-PBE0": 3.8, "HISS": 3.62, "HSE06, relaxed": 2.77}, "calculated_static_permittivity_in_the_correction": 12.2, "charges": [{"charge": "+1", "starting_structures": "52, of which 14 went to another place or bonding", "hydrogen_is": "a hydroxyl", "hydrogen": [{"nearest_O_Å": 0.983, "next_O_Å": 1.79, "between_those_O_Å": 2.7, "nearest_O's_metals": "Zn at 2.06 Å (4 O), In at 2.20 Å (6 O), In at 2.32 Å (6 O)", "Bader_charge_e": 0.59}], "from_the_chosen_site_Å": 1.06, "film's_change": {"furthest_move": "In by 0.50 Å", "bonds_broken": "1 In–O and 1 Ga–O", "bonds_made": "1 In–O"}, "atoms_within_3.5_Å_xyz": "H 0.00 0.00 0.00; O -0.59 -0.55 0.56; O 0.58 0.56 -1.60; Zn -2.06 0.89 0.71; Ga -1.06 -0.27 -2.11; O 2.11 0.25 1.37; In 0.51 -0.55 2.47; In 2.53 -0.28 -0.58; O -2.30 0.81 -1.20; In -0.05 -2.73 -0.04; O 1.98 -2.25 -0.29; O -0.72 -2.09 -2.07; O -1.49 2.65 1.25; Ga 0.44 2.14 -2.58; O 0.09 1.45 3.08; O 0.59 -2.66 2.09", "H's_wavenumbers_cm⁻¹": [3367, 1055, 955], "formation_energy_eV": {"r²SCAN": -0.35, "HSE06": -0.19, "DD-PBE0": 0.22, "HISS": 0.03, "HSE06, relaxed": -0.15}, "of_which_the_images'_correction_in_r²SCAN_eV": 0.12, "to_add_for_a_free_energy_eV": {"for its H, against 0.05 bar of H₂": {"100 °C": 0.45, "250 °C": 0.58}}}, {"charge": "0", "searched_without": "any start from the hydroxyl beside trapped electrons, which with one electron may be a form too, and the lowest", "starting_structures": "2, of which 2 gave electrons to the conduction band", "no_form": "r²SCAN found none here, and the hybrids weren't tried."}, {"charge": "−1", "searched_as": "H⁻ on metal", "starting_structures": "45, of which 16 went to another place or bonding and 11 gave electrons to the conduction band", "hydrogen_is": "H on metal", "hydrogen": [{"nearest_O_Å": 2.604, "its_metals": "Ga at 1.53 Å (3 O)", "Bader_charge_e": -0.34}], "from_the_chosen_site_Å": 4.27, "film's_change": {"furthest_move": "O by 1.34 Å", "move_over_0.5_Å": "6 O, 2 Ga, 2 Zn and 2 In", "bonds_broken": "1 In–O, 5 Ga–O and 3 Zn–O", "bonds_made": "2 In–O, 3 Ga–O and 1 Zn–O"}, "atoms_within_3.5_Å_xyz": "H 0.00 0.00 0.00; Ga 1.10 -0.95 0.47; Zn -2.11 -0.41 0.77; O -2.21 1.35 -0.25; O -1.11 0.34 2.38; O -0.34 0.73 -2.55; O 2.77 -0.02 0.55; O -1.10 -2.38 1.13; O 1.33 -2.59 -0.37; O -2.49 -0.82 -1.41; O 1.30 -1.50 2.30; Ga -2.14 0.96 -2.10; O 2.26 1.97 -1.01; Ga 2.44 1.84 0.92; Ga 1.07 1.90 -2.36; O 1.00 2.87 1.46; O 2.20 -0.86 -2.44; Ga -0.17 -0.92 3.30; Ga -0.30 -3.47 -0.13", "H's_wavenumbers_cm⁻¹": [2055, 700, 581], "formation_energy_eV": {"r²SCAN": 0.37, "HSE06": 0.21, "DD-PBE0": -0.25, "HISS": -0.22, "HSE06, relaxed": 0.18}, "of_which_the_images'_correction_in_r²SCAN_eV": 0.07}, {"charge": "−1", "searched_as": "a hydroxyl beside two trapped electrons", "starting_structures": "101, of which 26 gave electrons to the conduction band, 20 went to another place or bonding and 6 trapped their charge elsewhere in the film", "hydrogen_is": "a hydroxyl", "hydrogen": [{"nearest_O_Å": 0.989, "next_O_Å": 1.75, "between_those_O_Å": 2.69, "nearest_O's_metals": "Zn at 2.02 Å (4 O), In at 2.22 Å (6 O), In at 2.28 Å (6 O)", "Bader_charge_e": 0.61}], "trapped_electrons": {"of_the_highest_filled_level": "Ga with 3 O has 13% (and gains 0.70 e), Ga with 3 O has 12% (and gains 0.58 e)", "closest_of_those_metals": "Ga–Ga at 2.49 Å, against 3.39 in the perfect film"}, "from_the_chosen_site_Å": 1.03, "film's_change": {"furthest_move": "O by 2.66 Å", "move_over_0.5_Å": "2 O, 1 Zn and 2 Ga", "bonds_broken": "1 In–O, 5 Ga–O and 1 Zn–O", "bonds_made": "1 In–O, 2 Ga–O and 2 Zn–O"}, "atoms_within_3.5_Å_xyz": "H 0.00 0.00 0.00; O -0.51 -0.49 0.69; O 0.34 0.68 -1.58; Zn -1.96 0.92 0.73; O 2.17 0.32 1.34; Ga -1.17 -0.17 -2.32; In 0.00 -2.65 0.18; In 0.64 -0.46 2.58; In 2.67 -0.40 -0.59; O -2.36 0.85 -1.16; O -0.65 -2.01 -1.94; O 2.04 -2.31 0.01; Ga 0.47 2.31 -2.34; O -1.43 2.68 1.41", "H's_wavenumbers_cm⁻¹": [3245, 1134, 916], "trapped_electrons'_Kohn–Sham_level_eV": {"r²SCAN": -1.45, "HSE06": -2.25, "DD-PBE0": -3.24, "HISS": -2.96, "HSE06, relaxed": -2.25}, "formation_energy_eV": {"r²SCAN": 0.05, "HSE06": -0.22, "DD-PBE0": -0.66, "HISS": -0.58, "HSE06, relaxed": -0.25}, "of_which_the_images'_correction_in_r²SCAN_eV": 0.08, "to_add_for_a_free_energy_eV": {"for its H, against 0.05 bar of H₂": {"100 °C": 0.45}}, "relaxed_at_+1,_in_r²SCAN_at_the_lower_cutoff": {"over_the_form_given_at_+1_eV": 1.22, "film's_furthest_atom_from_its_first_place_Å": 2.73}}], "level_(+1/−1)_from_the_conduction_edge_eV": {"r²SCAN": 0.2, "HSE06": -0.02, "DD-PBE0": -0.44, "HISS": -0.31, "HSE06, relaxed": -0.05}, "that_level_with_each_form_at_−1_eV": {"searched as H⁻ on metal": {"r²SCAN": 0.36, "HSE06": 0.2, "DD-PBE0": -0.23, "HISS": -0.13, "HSE06, relaxed": 0.16}, "searched as a hydroxyl beside two trapped electrons": {"r²SCAN": 0.2, "HSE06": -0.02, "DD-PBE0": -0.44, "HISS": -0.31, "HSE06, relaxed": -0.05}}, "stable_charge_at_the_conduction_edge,_before_any_hop": {"r²SCAN": "+1", "HSE06": "−1", "DD-PBE0": "−1", "HISS": "−1", "HSE06, relaxed": "−1"}, "those_methods_agree_on_it": false, "notes": ["In the first form at −1, it settled outside the places or the bonding that were searched, and the values are for where it went.", "In the second form at −1, the film doesn't go back once the defect is undone, but in r²SCAN stays 0.56 eV over where it began."], "note_on_the_runs": "A run of rough relaxations has up to four, with the time of all and the steps of the longest.", "run_times": ["rough r²SCAN relaxations of a search, in our DFT code, 33 runs (171 to 172 atoms): 49 to 729 s each on 8 vCPUs (AMD EPYC, Intel Xeon).", "relaxations with a learned potential, and not DFT, 2 runs (172 atoms): 7 to 8 s each on one shared H100.", "r²SCAN relaxation and single point, in our DFT code, 7 runs (171 to 172 atoms): 155 to 445 s each on 8 vCPUs (AMD EPYC, Intel Xeon).", "single points in HSE06, DD-PBE0, HISS, with the search for lower states, in our DFT code, 3 runs (171 to 172 atoms): 37 to 70 s each on one H200.", "HSE06 relaxation and single point, in our DFT code, 3 runs (171 to 172 atoms): 23 to 33 s each on one H200.", "r²SCAN force constants by finite differences, in our DFT code, 3 runs (172 atoms): 247 to 1,100 s each on 8 vCPUs (AMD EPYC, Intel Xeon).", "the molecule H₂ in each method, in our DFT code (2 atoms): 43 s on one H200.", "rough r²SCAN relaxations of a search, in our DFT code, 28 runs (171 to 172 atoms): 143 to 2,854 s each on 4 vCPUs (AMD EPYC, Intel Xeon).", "single points in HSE06, DD-PBE0, HISS, with the search for lower states, in our DFT code (172 atoms): 43 s on one H100.", "HSE06 relaxation and single point, in our DFT code (172 atoms): 24 s on one H100.", "single points in r²SCAN, HSE06, DD-PBE0, HISS, with the search for lower states, in our DFT code (171 atoms): 123 s on one H200.", "single points in HSE06, with the search for lower states, in our DFT code (171 atoms): 34 s on one H200."]}